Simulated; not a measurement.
{"formula": "BaIn2O4", "space_group": "P2_1/m", "property": "electric field gradients and quadrupole couplings", "method": {"name": "r²SCAN", "program": "dft", "known_error": "In our tests on 74 crystals, 83 quadrupole couplings of various elements lay typically 10% from the measured ones, and within 25% four times in five, though small ones can be far off."}, "notes": ["The gradients are for atoms at rest. Vzz is the tensor's principal value of largest size. A coupling is the size of eQVzz/h, for the isotope's tabulated quadrupole moment Q (Stone, IAEA, INDC(NDS)-0833, 2021). A site's number counts its element's sites in the structure's order.", "Spin–orbit coupling is left out, which can move the gradients at and beside In. In our tests it moved some heavy elements' by next to nothing, and Bi's in Bi₂Se₃ by over half.", "The remaining notes are on the crystal's structure and ground state.", "The gap in r²SCAN is typically 20 to 30% too narrow, by our tests."], "caution": "Some of these results are doubtful; see the notes after them.", "structure": {"cell": {"a": 6.379, "b": 4.352, "c": 8.09, "beta": 101.19}, "sites": [["Ba", "2e", 0.2315, 0.25, 0.4267], ["In", "2e", 0.3457, 0.25, 0.8684], ["In", "2e", 0.8442, 0.25, 0.8883], ["O", "2e", 0.0396, 0.25, 0.6946], ["O", "2e", 0.1454, 0.25, 0.0702], ["O", "2e", 0.5593, 0.25, 0.6895], ["O", "2e", 0.6376, 0.25, 0.0693]], "relaxed_in": "r²SCAN", "starting_structure": "a calculated one from the Open Quantum Materials Database"}, "values": {"sites": {"Ba": {"Vzz_1e21_V_per_m2": -5.58, "asymmetry": 0.82, "isotope": "137Ba", "quadrupole_coupling_size_MHz": 31.9, "highest_NQR_line_MHz": 17.6}, "In1": {"Vzz_1e21_V_per_m2": -4.6, "asymmetry": 0.88, "Vzz_axis": "at 23° to its shortest bond (to O)", "isotope": "115In", "quadrupole_coupling_size_MHz": 85.8, "highest_NQR_line_MHz": 13.4}, "In2": {"Vzz_1e21_V_per_m2": 6.03, "asymmetry": 0.66, "Vzz_axis": "along b (towards a neighbouring O)", "isotope": "115In", "quadrupole_coupling_size_MHz": 113, "highest_NQR_line_MHz": 18.1}, "O1": {"Vzz_1e21_V_per_m2": -4.84, "asymmetry": 0.61, "isotope": "17O", "quadrupole_coupling_size_MHz": 2.99, "highest_NQR_line_MHz": 0.844}, "O2": {"Vzz_1e21_V_per_m2": 2.85, "asymmetry": 0.29, "isotope": "17O", "quadrupole_coupling_size_MHz": 1.76, "highest_NQR_line_MHz": 0.52}, "O3": {"Vzz_1e21_V_per_m2": -4.81, "asymmetry": 0.48, "isotope": "17O", "quadrupole_coupling_size_MHz": 2.98, "highest_NQR_line_MHz": 0.857}, "O4": {"Vzz_1e21_V_per_m2": 2.14, "asymmetry": 0.52, "isotope": "17O", "quadrupole_coupling_size_MHz": 1.33, "highest_NQR_line_MHz": 0.38}}}, "ground_state": {"method": "r²SCAN", "program": "dft", "energy_above_hull_meV_per_atom": 0, "magnetic_order": "none"}, "notes_on_the_results": {"notes": ["By Löwdin's projections, In1's p orbital along the axis of Vzz holds 0.40 electrons, and the two across it 0.39 each on average; In2's p orbital along the axis of Vzz holds 0.40 electrons, and the two across it 0.41 each on average. These counts move charge from anions to cations, so they compare only between sites with like neighbours, and to about 0.03 electron. In our tests an imbalance of under 0.2 electron followed the gradient poorly.", "Where the asymmetry is near 1, Vzz's sign and axis say little."]}, "run_times": {"this_property": ["r²SCAN single point with electric field gradients (14 atoms, 180 k-points): 18 s on 4 vCPUs (AMD EPYC).", "r²SCAN single point (14 atoms, 180 k-points): 23 s on 4 vCPUs (AMD EPYC).", "Together these used 2.7 vCPU-minutes."]}}